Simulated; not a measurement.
{"formula": "ZnIr2S4", "space_group": "Fd-3m", "property": "surface energy and band edges", "of": {"face": "(1 0 0)", "terminations": ["half a plane of Zn, with 2 S at 1.12 Å beneath it as cut", "half a plane of Zn, with 2 S at 1.12 Å beneath it as cut"]}, "method": {"name": "r²SCAN on a slab, with HSE06 for the band edges that are marked so", "program": "dft", "known_error": "In our tests on ten faces, ionisation energies were on average 0.4 eV off in HSE06 and 0.8 in r²SCAN, and up to 1.1 and 1.7 too low (MgO), and seven faces' affinities 0.3 and 0.4 eV off on average, and up to 0.9 and 1.2; the surface energy is untested."}, "notes": ["The band edges are the crystal's own, and leave out the face's states in the gap, which either side may hold.", "The cut leaves half of one plane on each side, and a face that ends in a whole plane can have very different values.", "The cut breaks 8.0 Ir–S (2.37 Å) and 4.0 Zn–S (2.39 Å) bonds per nm², for the two new faces together.", "The slab's two sides end in the same planes, but their atoms may lie differently, so its energy and stress are their means, and any pair of numbers has one for each.", "The slab is bare and stoichiometric. A learned potential (PET-OMat) chose its cut and starting positions, from which r²SCAN relaxed it, with its middle held. A reconstruction may have been missed.", "The values leave out spin–orbit coupling.", "The remaining notes are on the crystal's structure and ground state.", "The gap in r²SCAN is typically 20 to 30% too narrow, by our tests."], "caution": "Some of these results are doubtful; see the notes after them.", "values": {"mean_surface_energy_J_per_m2": 1.12, "ionisation_energy_eV": [5.31, 5.27], "electron_affinity_eV": [4.04, 4.01], "ionisation_energy_hse06_eV": [5.79, 5.75], "electron_affinity_hse06_eV": [3.66, 3.62], "filled_surface_states_above_valence_top_eV": 0.44, "empty_surface_states_below_conduction_bottom_eV": 0.21, "mean_tensile_surface_stress_averaged_over_directions_N_per_m": -0.3, "outer_atoms_move_out_from_slab_middle_A": [{"Zn": -0.87}, {"Zn": -0.81}]}, "structure": {"origin_choice": 2, "cell": {"a": 9.996}, "sites": [["Zn", "8a", 0.125, 0.125, 0.125], ["Ir", "16d", 0.5, 0.5, 0.5], ["S", "32e", 0.2633, 0.2633, 0.2633]], "relaxed_in": "r²SCAN", "starting_structure": "a calculated one from the Open Quantum Materials Database", "slab": {"atoms": 140, "thickness_A": 25.0, "surface_cell": {"a": 7.07, "b": 14.14, "gamma": 90.0}}}, "ground_state": {"method": "r²SCAN", "program": "dft", "energy_above_hull_meV_per_atom": 3, "magnetic_order": "none"}, "notes_on_the_results": {"notes": ["The band edges in HSE06 rest on its gap for the crystal, of 2.13 eV. In our tests on eight semiconductors of Ru or Ir, HSE06's gaps were 0.3 eV wider than measured on average, and r²SCAN's were the nearer in six.", "Another cut of this face, which the learned potential puts about as low or lower, wasn't calculated to the end or failed a check."]}, "run_times": {"this_property": ["The learned potential PET-OMat, first guess at the structure, which DFT may not use (14 atoms): 10 s on 4 vCPUs (AMD EPYC).", "The learned potential PET-OMat, screening and relaxations of candidate slabs, 3 runs (at most 128 atoms): from 2.3 min (1 face) to 8.4 min (7 faces) on 16 vCPUs (AMD EPYC), summing to 13 min.", "r²SCAN single point, 14 runs (cell with vacuum): from 10 s (56 atoms, 6 k-points) to 4.4 min (140 atoms, 8 k-points) on 16 vCPUs, summing to 21 min.", "r²SCAN single point, 11 runs: from 14 s (14 atoms, 45 k-points) to 4.7 min (14 atoms, 912 k-points) on 4 vCPUs (Intel Xeon), summing to 17 min.", "r²SCAN relaxation in a fixed cell, 7 runs (cell with vacuum): from 30 s (42 atoms, 24 k-points, 6 steps) to 4.9 min (140 atoms, 8 k-points, 6 steps) on 16 vCPUs, summing to 10 min.", "r²SCAN single point with band energies, 3 runs (bands at 14 k-points, cell with vacuum): from 1.8 min (84 atoms, 12 k-points) to 8.9 min (140 atoms, 8 k-points) on 16 vCPUs (Intel Xeon), summing to 14 min.", "r²SCAN single point with band energies, 2 runs (14 atoms, bands at 1 k-point): 10 s (4×4×4 k-mesh) and 10 s (3×3×3 k-mesh) on 4 vCPUs (Intel Xeon).", "HSE06 single point with band energies (14 atoms, 4×4×4 k-mesh, bands at 1 k-point): 28 s on 16 vCPUs (AMD EPYC).", "HSE06 single point, 3 runs (cell with vacuum): from 71 s (42 atoms, 9 k-points) to 11 min (84 atoms, 6 k-points) on 16 vCPUs, summing to 14 min.", "Together these used 21 vCPU-hours.", "These runs were for 5 cuts of its faces together."]}}